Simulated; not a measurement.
{"formula": "YNiGe3", "space_group": "Cmmm", "property": "surface energy and work function", "of": {"face": "(0 1 0)", "termination": "2 Ge, with Ni at 1.13 Å beneath it as cut"}, "method": {"name": "r²SCAN on a slab", "program": "dft", "known_error": "In our r²SCAN tests, work functions were 0.2 eV too low on average and up to 0.7 (37 faces of 16 crystals), and five elements' mean surface energies within 21% of measurement; compounds' are untested."}, "notes": ["The surface stress is rough: in our test on one face of a metal, it went from 0.8 to 1.9 N/m with the mesh and the thickness.", "The cut breaks 12.0 Ge–Ge (2.46 to 2.47 Å) bonds per nm², for the two new faces together.", "The slab is bare and stoichiometric. A learned potential (PET-OMat) chose its cut and starting positions, from which r²SCAN relaxed it. A reconstruction may have been missed, and no other thickness was tried."], "structure": {"cell": {"a": 4.073, "b": 21.48, "c": 4.082}, "sites": [["Y", "4i", 0, 0.1685, 0], ["Ni", "4j", 0, 0.39, 0.5], ["Ge", "4i", 0, 0.4428, 0], ["Ge", "4j", 0, 0.0574, 0.5], ["Ge", "4j", 0, 0.2837, 0.5]], "relaxed_in": "r²SCAN", "starting_structure": "a calculated one from the Materials Project", "slab": {"atoms": 10, "thickness_A": 10.7, "surface_cell": {"a": 4.08, "b": 4.07, "gamma": 90.0}}}, "values": {"surface_energy_J_per_m2": 1.65, "work_function_eV": 5.26, "tensile_surface_stress_averaged_over_directions_N_per_m": 2.1, "outer_atoms_move_out_from_slab_middle_A": {"Ge": {"least": -0.03, "greatest": 0.4}}}, "ground_state": {"method": "r²SCAN", "program": "dft", "energy_above_hull_meV_per_atom": 0, "magnetic_order": "none"}, "run_times": {"this_property": ["The learned potential PET-OMat, first guess at the structure, which DFT may not use (10 atoms): 7 s on 4 vCPUs (Intel Xeon).", "The learned potential PET-OMat, screening and relaxations of candidate slabs, 3 runs (at most 112 atoms): from 26 s (1 face) to 2.9 min (14 faces) on 16 vCPUs, summing to 4.2 min.", "r²SCAN relaxation in a fixed cell, 4 runs (cell with vacuum): from 17 s (10 atoms, 81 k-points, 7 steps) to 2.9 min (30 atoms, 36 k-points, 11 steps) on 16 vCPUs (AMD EPYC), summing to 5.5 min.", "r²SCAN single point, 6 runs: from 21 s (10 atoms, 1,120 k-points) to 75 s (40 atoms, 50 k-points, cell with vacuum) on 16 vCPUs (AMD EPYC), summing to 5.1 min.", "r²SCAN single point (10 atoms, 196 k-points, cell with vacuum): 49 s on 4 vCPUs (AMD EPYC).", "Together these used 4.0 vCPU-hours.", "These runs were for 4 cuts of its faces together."]}}